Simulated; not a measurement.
{"material": "YIr₂ on N-terminated diamond(110)", "family": "contacts to diamond", "design": {"semiconductor": "diamond", "face": "(110)", "contact": "YIr2", "termination": "N"}, "name": "YIr₂ on N-terminated diamond(110)", "semiconductor": "diamond", "semiconductor_face": "(110)", "contact": "YIr2", "contact_structure": "relaxed from COD 2310885", "contact_space_group": "Fd-3m", "spin": "none, so any magnetic order is left out", "terminating_element": "N", "segregated_element": null, "method": "Periodic cells of alternating semiconductor and contact, each with two interfaces and its own orientation of the contact, which takes the strain. The learned potential PET-MAD chose each cell's endings and arrangement. Our DFT code then relaxed all but the semiconductor's middle in r²SCAN (PAW, 480 eV). A barrier joins r²SCAN's Fermi level to the bulk's HSE06 band edges through the electrostatic potential in that middle, with spin–orbit coupling in the valence edge. It and the interface energy are means of the cell's two interfaces. The interface energy is against the bulk semiconductor and the strained contact, whose strain energy is the learned potential's, at the chemical potentials given, which are in the middle of any range that is left free, and against the pure element for any added atoms. That with no reservoir has each cell at the potentials that favour it least, of those that the two crystals allow. A relaxation has settled once its forces are under 0.12 eV/Å and the next step promises under 0.03 eV, or once they are under 0.35 eV/Å and two steps have gained under 0.03 eV.", "check_against_measurements": {"summary": "This method failed its comparison with measurements on such contacts. Against published hole barriers of 38 contacts on bare or terminated diamond, it was 0.62 eV off (root mean square), and 0.31 eV too high on average. The difference between two contacts or terminations was 0.66 eV off, which ties with the 0.67 eV of predicting none. Compounds and interface energies are unchecked. That comparison came before terminated faces were made to keep their order, and a rerun of most of those cases was no better. The calculated gap is 5.30 eV, against a measured 5.47 (as quoted by Baumann and Nemanich, Journal of Applied Physics 83, 2072, 1998). So these values are this method's, and aren't known to be a real contact's.", "properties": {}}, "notes": ["every interface is clean and at 0 K; the search lets the outer 3 to 4 Å of each crystal mix, which for a reactive metal can take up most or all of the contact, as that may be only 11 Å thick", "the search is short and can miss the lowest arrangement, and the barriers have no image lowering or band bending", "the k-mesh is shifted to leave out the zone's centre, so states at a band's very edge aren't sampled; a negative barrier means that the Fermi level lies in the band, and its size is rough", "VASP supplied the band edges' small steps from the k-mesh to the true extrema, and the spin–orbit shift", "each face has one terminating atom for each of its outer atoms, and the search favoured arrangements that keep that layer on it under the contact"], "caution": "Some of these results are doubtful; see the notes after them.", "electron_barrier_eV": 2.94, "hole_barrier_eV": 2.36, "hse06_band_gap_eV": 5.3, "interface_energy_J_per_m2": 6.06, "interface_energy_with_no_reservoir_J_per_m2": 6.52, "values_are": "means over the cells", "cells_without_a_result": 0, "barrier_standard_error_eV": 0.14, "barrier_standard_error_is": "from these cells' scatter", "chemical_potentials_against_the_elements_eV": {"C": 0.0, "Y": -1.33, "Ir": -0.66}, "cells": [{"contact_face": "(100)", "contact_strains_percent": [0.2, -5.5], "area_angstrom2": 53.8, "formula": "C168Ir28N24Y16", "electron_barrier_eV": 3.22, "hole_barrier_eV": 2.08, "interface_energy_J_per_m2": 6.15, "k_mesh": [4, 4, 1], "largest_force_eV_per_angstrom": 0.251, "relaxation_settled": true, "thickest_mixed_layer_angstrom": 0.0, "contact_atoms": 44, "contact_atoms_over_3.6_angstrom_from_the_semiconductors": 40, "structure_from_the_learned_potential": {"lattice_angstrom": [[0.0, 7.121, 0.0], [-7.553, 0.0, 0.0], [-0.6, 0.079, 36.877]], "species": ["Ir", "Ir", "Ir", "Ir", "Y", "Y", "Ir", "Ir", "Ir", "Ir", "Y", "Y", "N", "N", "N", "N", "N", "N", "N", "N", "N", "N", "N", "N", "C", "C", "C", "C", "C", "C", "C", "C", "C", "C", "C", "C", "C", "C", "C", "C", "C", "C", "C", "C", "C", "C", "C", "C", "C", "C", "C", "C", "C", "C", "C", "C", "C", "C", "C", "C", "C", "C", "C", "C", "C", "C", "C", "C", "C", "C", "C", "C", "C", "C", "C", "C", "C", "C", "C", "C", "C", "C", "C", "C", "C", "C", "C", "C", "C", "C", "C", "C", "C", "C", "C", "C", "C", "C", "C", "C", "C", "C", "C", "C", "C", "C", "C", "C", "C", "C", "C", "C", "C", "C", "C", "C", "C", "C", "C", "C", "C", "C", "C", "C", "C", "C", "C", "C", "C", "C", "C", "C", "C", "C", "C", "C", "C", "C", "C", "C", "C", "C", "C", "C", "C", "C", "C", "C", "C", "C", "C", "C", "C", "C", "C", "C", "C", "C", "C", "C", "C", "C", "C", "C", "C", "C", "C", "C", "C", "C", "C", "C", "C", "C", "C", "C", "C", "C", "C", "C", "C", "C", "C", "C", "C", "C", "C", "C", "C", "C", "C", "C", "N", "N", "N", "N", "N", "N", "N", "N", "N", "N", "N", "N", "Y", "Y", "Ir", "Ir", "Ir", "Ir", "Y", "Y", "Ir", "Ir", "Ir", "Ir", "Y", "Y", "Ir", "Ir", "Ir", "Ir", "Y", "Y", "Ir", "Ir", "Ir", "Ir", "Y", "Y", "Ir", "Ir", "Ir", "Ir", "Y", "Y"], "cartesian_positions_angstrom": [[-6.018, 3.429, -14.501], [-0.274, 5.24, -14.5], [-4.066, 1.665, -14.49], [-2.249, 6.977, -14.492], [-1.266, 2.545, -13.705], [-5.041, 6.114, -13.597], [-0.305, 7.079, -12.72], [-2.211, 5.125, -12.713], [-4.097, 3.499, -12.71], [-6.001, 1.616, -12.696], [-7.13, 4.305, -11.271], [-2.879, 0.674, -11.263], [-1.61, 1.587, -9.497], [-0.918, 5.154, -9.496], [-7.231, 2.829, -9.445], [-2.831, 6.38, -9.43], [-2.594, 2.569, -9.397], [-7.486, 6.126, -9.391], [-6.223, 1.878, -9.367], [-3.833, 5.43, -9.352], [-4.988, 2.685, -9.335], [-5.071, 6.238, -9.325], [-3.865, 1.795, -9.301], [-6.198, 5.357, -9.293], [-1.35, 0.843, -8.264], [-1.16, 4.414, -8.259], [-2.485, 3.558, -8.245], [-0.025, -0.002, -8.244], [-6.308, 0.912, -8.196], [-3.755, 4.468, -8.189], [-7.456, 3.531, -8.18], [-2.61, 7.089, -8.172], [-5.066, 0.014, -8.142], [-4.998, 3.571, -8.139], [-3.828, 0.908, -8.112], [-6.235, 4.466, -8.109], [-1.27, 1.769, -6.979], [-1.242, 5.33, -6.967], [-2.511, 2.685, -6.937], [-7.541, 2.651, -6.935], [-2.527, 6.21, -6.931], [0.001, 6.245, -6.936], [-6.296, 1.773, -6.911], [-3.771, 5.33, -6.907], [-5.037, 6.245, -6.886], [-6.281, 5.354, -6.888], [-3.786, 1.795, -6.89], [-5.03, 2.686, -6.883], [-1.264, 0.894, -5.688], [-1.25, 4.453, -5.679], [-0.0, 3.556, -5.666], [-2.509, 3.568, -5.67], [-2.516, 7.118, -5.667], [-0.006, 0.01, -5.672], [-6.292, 0.89, -5.657], [-3.777, 4.449, -5.655], [-3.769, 0.9, -5.645], [-6.299, 4.46, -5.641], [-5.027, 0.009, -5.642], [-5.04, 3.567, -5.637], [-1.26, 1.779, -4.414], [-1.255, 5.344, -4.411], [-0.001, 2.667, -4.408], [-2.514, 2.67, -4.41], [-2.513, 6.23, -4.408], [-6.296, 1.779, -4.401], [-0.003, 6.235, -4.412], [-3.772, 5.342, -4.403], [-3.773, 1.783, -4.396], [-5.033, 6.231, -4.399], [-6.299, 5.348, -4.393], [-5.037, 2.669, -4.396], [0.0, 0.0, -3.147], [-1.259, 4.451, -3.147], [0.0, 3.561, -3.147], [-1.259, 0.89, -3.147], [-5.036, 0.0, -3.147], [-6.294, 4.451, -3.147], [-5.036, 3.561, -3.147], [-6.294, 0.89, -3.147], [-2.518, 0.0, -3.147], [-3.777, 4.451, -3.147], [-2.518, 3.561, -3.147], [-3.777, 0.89, -3.147], [-6.294, 1.78, -1.888], [0.0, 6.231, -1.888], [-6.294, 5.341, -1.888], [0.0, 2.67, -1.888], [-3.777, 1.78, -1.888], [-5.036, 6.231, -1.888], [-3.777, 5.341, -1.888], [-5.036, 2.67, -1.888], [-1.259, 1.78, -1.888], [-2.518, 6.231, -1.888], [-1.259, 5.341, -1.888], [-2.518, 2.67, -1.888], [-5.036, 3.561, -0.629], [-6.294, 0.89, -0.629], [-5.036, 0.0, -0.629], [-6.294, 4.451, -0.629], [-2.518, 3.561, -0.629], [-3.777, 0.89, -0.629], [-2.518, 0.0, -0.629], [-3.777, 4.451, -0.629], [0.0, 3.561, -0.629], [-1.259, 0.89, -0.629], [0.0, 0.0, -0.629], [-1.259, 4.451, -0.629], [-3.777, 5.341, 0.629], [-5.036, 2.67, 0.629], [-3.777, 1.78, 0.629], [-5.036, 6.231, 0.629], [-1.259, 5.341, 0.629], [-2.518, 2.67, 0.629], [-1.259, 1.78, 0.629], [-2.518, 6.231, 0.629], [-6.294, 5.341, 0.629], [-7.553, 2.67, 0.629], [-6.294, 1.78, 0.629], [-7.553, 6.231, 0.629], [-2.518, 0.0, 1.888], [-3.777, 4.451, 1.888], [-2.518, 3.561, 1.888], [-3.777, 0.89, 1.888], [0.0, 0.0, 1.888], [-1.259, 4.451, 1.888], [0.0, 3.561, 1.888], [-1.259, 0.89, 1.888], [-5.036, 0.0, 1.888], [-6.294, 4.451, 1.888], [-5.036, 3.561, 1.888], [-6.294, 0.89, 1.888], [-1.259, 1.78, 3.147], [-2.518, 6.231, 3.147], [-1.259, 5.341, 3.147], [-2.518, 2.67, 3.147], [-6.294, 1.78, 3.147], [-7.553, 6.231, 3.147], [-6.294, 5.341, 3.147], [-7.553, 2.67, 3.147], [-3.777, 1.78, 3.147], [-5.036, 6.231, 3.147], [-3.777, 5.341, 3.147], [-5.036, 2.67, 3.147], [-2.515, 0.0, 4.397], [-3.778, 0.89, 4.396], [-5.04, 3.563, 4.401], [-2.515, 3.562, 4.4], [-3.776, 4.449, 4.398], [-5.037, -0.0, 4.406], [-1.258, 4.455, 4.41], [-1.257, 0.891, 4.408], [-6.3, 4.45, 4.413], [-7.554, 0.001, 4.413], [-7.556, 3.563, 4.412], [-6.294, 0.889, 4.412], [-3.786, 1.78, 5.646], [-2.513, 6.233, 5.642], [-3.777, 5.346, 5.645], [-5.043, 2.678, 5.655], [-2.523, 2.667, 5.653], [-5.042, 6.229, 5.664], [-1.255, 5.338, 5.667], [-7.552, 2.672, 5.678], [-6.302, 5.342, 5.678], [-1.256, 1.784, 5.667], [-6.299, 1.778, 5.674], [-7.556, 6.234, 5.68], [-2.53, 0.002, 6.887], [-3.772, 0.891, 6.89], [-3.784, 4.465, 6.892], [-5.027, 3.58, 6.91], [-2.519, 3.549, 6.903], [-1.28, 4.435, 6.925], [-5.043, 7.106, 6.926], [-1.261, 0.905, 6.931], [-6.284, 0.878, 6.949], [-6.308, 4.463, 6.951], [-7.55, 3.553, 6.954], [-0.019, -0.002, 6.964], [-2.579, 6.24, 8.116], [-4.958, 2.696, 8.139], [-3.729, 1.78, 8.131], [-3.814, 5.338, 8.162], [-1.351, 5.319, 8.164], [-2.488, 2.687, 8.181], [-6.2, 1.774, 8.205], [-5.065, 6.245, 8.225], [-0.102, 6.212, 8.235], [-7.48, 2.651, 8.231], [-1.235, 1.785, 8.226], [-6.356, 5.342, 8.248], [-2.613, 0.014, 9.297], [-3.781, 4.398, 9.331], [-3.732, 0.903, 9.327], [-4.805, 3.497, 9.348], [-2.528, 3.641, 9.347], [-1.333, 0.8, 9.379], [-4.977, 0.111, 9.392], [-1.535, 4.576, 9.415], [-6.474, 4.46, 9.445], [-7.256, 3.446, 9.448], [-0.348, 6.952, 9.468], [-5.982, 1.072, 9.47], [-1.576, 6.046, 11.251], [-5.817, 2.626, 11.259], [-4.709, 7.021, 12.688], [-2.814, 1.79, 12.709], [-6.571, 5.359, 12.713], [-0.93, 3.414, 12.72], [-3.746, 4.413, 13.6], [-7.523, 0.844, 13.686], [-0.954, 5.281, 14.484], [-4.734, 1.723, 14.491], [-2.776, 7.084, 14.486], [-6.539, 3.537, 14.496], [-1.879, 2.628, 15.554], [-5.621, 6.183, 15.558], [-4.682, 3.504, 16.48], [-0.913, 7.067, 16.483], [-2.81, 5.301, 16.484], [-6.587, 1.745, 16.495], [-7.529, 4.404, 17.443], [-3.747, 0.843, 17.45], [-2.807, 3.514, 18.44], [-6.583, 7.07, 18.427], [-4.693, 5.296, 18.436], [-0.92, 1.732, 18.438], [-1.861, 6.183, 19.428], [-5.637, 2.624, 19.417], [-4.702, 7.082, 20.392], [-0.921, 3.523, 20.381], [-2.802, 1.726, 20.392], [-6.572, 5.287, 20.393], [-7.508, 0.842, 21.312], [-3.771, 4.412, 21.322]]}, "structure_relaxed_in_r2scan": {"lattice_angstrom": [[0.0, 7.121, 0.0], [-7.553, 0.0, 0.0], [-0.632, 0.044, 36.913]], "species": ["Ir", "Ir", "Ir", "Ir", "Y", "Y", "Ir", "Ir", "Ir", "Ir", "Y", "Y", "N", "N", "N", "N", "N", "N", "N", "N", "N", "N", "N", "N", "C", "C", "C", "C", "C", "C", "C", "C", "C", "C", "C", "C", "C", "C", "C", "C", "C", "C", "C", "C", "C", "C", "C", "C", "C", "C", "C", "C", "C", "C", "C", "C", "C", "C", "C", "C", "C", "C", "C", "C", "C", "C", "C", "C", "C", "C", "C", "C", "C", "C", "C", "C", "C", "C", "C", "C", "C", "C", "C", "C", "C", "C", "C", "C", "C", "C", "C", "C", "C", "C", "C", "C", "C", "C", "C", "C", "C", "C", "C", "C", "C", "C", "C", "C", "C", "C", "C", "C", "C", "C", "C", "C", "C", "C", "C", "C", "C", "C", "C", "C", "C", "C", "C", "C", "C", "C", "C", "C", "C", "C", "C", "C", "C", "C", "C", "C", "C", "C", "C", "C", "C", "C", "C", "C", "C", "C", "C", "C", "C", "C", "C", "C", "C", "C", "C", "C", "C", "C", "C", "C", "C", "C", "C", "C", "C", "C", "C", "C", "C", "C", "C", "C", "C", "C", "C", "C", "C", "C", "C", "C", "C", "C", "C", "C", "C", "C", "C", "C", "N", "N", "N", "N", "N", "N", "N", "N", "N", "N", "N", "N", "Y", "Y", "Ir", "Ir", "Ir", "Ir", "Y", "Y", "Ir", "Ir", "Ir", "Ir", "Y", "Y", "Ir", "Ir", "Ir", "Ir", "Y", "Y", "Ir", "Ir", "Ir", "Ir", "Y", "Y", "Ir", "Ir", "Ir", "Ir", "Y", "Y"], "cartesian_positions_angstrom": [[-6.014, 3.294, -14.584], [-0.241, 5.197, -14.585], [-4.037, 1.629, -14.573], [-2.244, 6.852, -14.588], [-1.247, 2.459, -13.74], [-5.025, 6.029, -13.628], [-0.291, 7.034, -12.77], [-2.165, 5.027, -12.758], [-4.085, 3.433, -12.722], [-5.945, 1.533, -12.693], [-7.148, 4.226, -11.245], [-2.836, 0.598, -11.242], [-1.637, 1.559, -9.541], [-0.879, 5.117, -9.536], [-7.223, 2.832, -9.443], [-2.842, 6.382, -9.428], [-2.608, 2.585, -9.416], [-7.474, 6.143, -9.414], [-6.218, 1.869, -9.383], [-3.848, 5.42, -9.379], [-4.99, 2.671, -9.333], [-5.073, 6.236, -9.34], [-3.858, 1.801, -9.309], [-6.208, 5.368, -9.31], [-1.361, 0.843, -8.284], [-1.156, 4.404, -8.283], [-2.487, 3.557, -8.261], [-0.031, -0.003, -8.26], [-6.312, 0.916, -8.206], [-3.757, 4.475, -8.204], [-7.45, 3.537, -8.184], [-2.62, 7.097, -8.178], [-5.07, 0.009, -8.149], [-4.999, 3.566, -8.146], [-3.83, 0.917, -8.109], [-6.238, 4.476, -8.112], [-1.271, 1.772, -6.984], [-1.248, 5.331, -6.982], [-2.511, 2.689, -6.945], [-7.539, 2.651, -6.942], [-2.534, 6.21, -6.935], [-0.008, 6.247, -6.945], [-6.298, 1.771, -6.913], [-3.775, 5.331, -6.915], [-5.04, 6.246, -6.888], [-6.283, 5.36, -6.891], [-3.788, 1.801, -6.886], [-5.031, 2.686, -6.886], [-1.263, 0.893, -5.692], [-1.253, 4.453, -5.69], [-0.002, 3.557, -5.675], [-2.511, 3.569, -5.675], [-2.515, 7.119, -5.671], [-0.008, 0.005, -5.675], [-6.296, 0.888, -5.659], [-3.776, 4.452, -5.66], [-3.772, 0.899, -5.646], [-6.3, 4.46, -5.647], [-5.031, 0.01, -5.644], [-5.04, 3.571, -5.644], [-1.259, 1.782, -4.416], [-1.259, 5.342, -4.415], [-0.003, 2.672, -4.412], [-2.513, 2.672, -4.413], [-2.515, 6.232, -4.41], [-6.299, 1.781, -4.403], [-0.003, 6.23, -4.412], [-3.773, 5.341, -4.402], [-3.775, 1.786, -4.397], [-5.032, 6.233, -4.4], [-6.295, 5.345, -4.397], [-5.04, 2.673, -4.4], [0.0, 0.0, -3.147], [-1.259, 4.451, -3.147], [0.0, 3.561, -3.147], [-1.259, 0.89, -3.147], [-5.036, 0.0, -3.147], [-6.294, 4.451, -3.147], [-5.036, 3.561, -3.147], [-6.294, 0.89, -3.147], [-2.518, 0.0, -3.147], [-3.777, 4.451, -3.147], [-2.518, 3.561, -3.147], [-3.777, 0.89, -3.147], [-6.294, 1.78, -1.888], [0.0, 6.231, -1.888], [-6.294, 5.341, -1.888], [0.0, 2.67, -1.888], [-3.777, 1.78, -1.888], [-5.036, 6.231, -1.888], [-3.777, 5.341, -1.888], [-5.036, 2.67, -1.888], [-1.259, 1.78, -1.888], [-2.518, 6.231, -1.888], [-1.259, 5.341, -1.888], [-2.518, 2.67, -1.888], [-5.036, 3.561, -0.629], [-6.294, 0.89, -0.629], [-5.036, 0.0, -0.629], [-6.294, 4.451, -0.629], [-2.518, 3.561, -0.629], [-3.777, 0.89, -0.629], [-2.518, 0.0, -0.629], [-3.777, 4.451, -0.629], [0.0, 3.561, -0.629], [-1.259, 0.89, -0.629], [0.0, 0.0, -0.629], [-1.259, 4.451, -0.629], [-3.777, 5.341, 0.629], [-5.036, 2.67, 0.629], [-3.777, 1.78, 0.629], [-5.036, 6.231, 0.629], [-1.259, 5.341, 0.629], [-2.518, 2.67, 0.629], [-1.259, 1.78, 0.629], [-2.518, 6.231, 0.629], [-6.294, 5.341, 0.629], [-7.553, 2.67, 0.629], [-6.294, 1.78, 0.629], [-7.553, 6.231, 0.629], [-2.518, 0.0, 1.888], [-3.777, 4.451, 1.888], [-2.518, 3.561, 1.888], [-3.777, 0.89, 1.888], [0.0, 0.0, 1.888], [-1.259, 4.451, 1.888], [0.0, 3.561, 1.888], [-1.259, 0.89, 1.888], [-5.036, 0.0, 1.888], [-6.294, 4.451, 1.888], [-5.036, 3.561, 1.888], [-6.294, 0.89, 1.888], [-1.259, 1.78, 3.147], [-2.518, 6.231, 3.147], [-1.259, 5.341, 3.147], [-2.518, 2.67, 3.147], [-6.294, 1.78, 3.147], [-7.553, 6.231, 3.147], [-6.294, 5.341, 3.147], [-7.553, 2.67, 3.147], [-3.777, 1.78, 3.147], [-5.036, 6.231, 3.147], [-3.777, 5.341, 3.147], [-5.036, 2.67, 3.147], [-2.517, 0.004, 4.397], [-3.781, 0.893, 4.4], [-5.038, 3.564, 4.397], [-2.514, 3.561, 4.403], [-3.774, 4.452, 4.399], [-5.039, 0.0, 4.404], [-1.256, 4.451, 4.411], [-1.256, 0.89, 4.411], [-6.3, 4.451, 4.412], [-7.555, -0.0, 4.417], [-7.554, 3.56, 4.417], [-6.297, 0.89, 4.411], [-3.781, 1.788, 5.647], [-2.516, 6.236, 5.644], [-3.777, 5.35, 5.644], [-5.04, 2.679, 5.648], [-2.517, 2.669, 5.659], [-5.041, 6.23, 5.661], [-1.258, 5.338, 5.672], [-7.546, 2.669, 5.692], [-6.301, 5.341, 5.677], [-1.252, 1.784, 5.675], [-6.294, 1.773, 5.676], [-7.556, 6.228, 5.69], [-2.528, 0.017, 6.885], [-3.772, 0.902, 6.889], [-3.777, 4.467, 6.888], [-5.021, 3.582, 6.892], [-2.514, 3.549, 6.916], [-1.277, 4.431, 6.934], [-5.038, 7.111, 6.915], [-1.252, 0.905, 6.945], [-6.279, 0.866, 6.944], [-6.305, 4.463, 6.946], [-7.548, 3.55, 6.982], [-0.011, -0.012, 6.981], [-2.576, 6.256, 8.107], [-4.98, 2.698, 8.115], [-3.739, 1.787, 8.146], [-3.816, 5.349, 8.148], [-1.364, 5.316, 8.179], [-2.498, 2.692, 8.205], [-6.19, 1.758, 8.183], [-5.059, 6.254, 8.207], [-0.103, 6.184, 8.285], [-7.45, 2.623, 8.282], [-1.227, 1.776, 8.258], [-6.33, 5.333, 8.261], [-2.6, 0.021, 9.306], [-3.814, 4.459, 9.343], [-3.731, 0.893, 9.333], [-4.944, 3.586, 9.313], [-2.59, 3.637, 9.379], [-1.348, 0.805, 9.415], [-4.96, 0.09, 9.382], [-1.585, 4.6, 9.431], [-6.224, 4.356, 9.413], [-7.178, 3.328, 9.54], [-0.377, 6.9, 9.541], [-5.966, 1.054, 9.444], [-1.578, 5.949, 11.241], [-5.884, 2.451, 11.247], [-4.695, 6.912, 12.702], [-2.835, 1.693, 12.719], [-6.591, 5.29, 12.766], [-0.908, 3.281, 12.758], [-3.773, 4.284, 13.629], [-7.552, 0.714, 13.74], [-0.988, 5.111, 14.586], [-4.76, 1.556, 14.588], [-2.781, 7.012, 14.571], [-6.539, 3.456, 14.586], [-1.897, 2.515, 15.573], [-5.639, 6.06, 15.578], [-4.679, 3.379, 16.502], [-0.925, 6.954, 16.504], [-2.853, 5.194, 16.495], [-6.611, 1.621, 16.515], [-7.546, 4.289, 17.496], [-3.762, 0.724, 17.506], [-2.819, 3.404, 18.455], [-6.605, 6.954, 18.455], [-4.709, 5.182, 18.456], [-0.939, 1.615, 18.459], [-1.877, 6.067, 19.42], [-5.653, 2.51, 19.404], [-4.739, 6.976, 20.412], [-0.944, 3.405, 20.399], [-2.814, 1.621, 20.41], [-6.565, 5.16, 20.414], [-7.525, 0.723, 21.333], [-3.785, 4.298, 21.341]]}}, {"contact_face": "(110)", "contact_strains_percent": [-5.5, -5.5], "area_angstrom2": 35.9, "formula": "C104Ir16N16Y10", "electron_barrier_eV": 2.82, "hole_barrier_eV": 2.48, "interface_energy_J_per_m2": 5.51, "rough_electron_barriers_at_the_semiconductors_upper_and_lower_faces_from_the_field_in_its_middle_eV": [2.76, 2.89], "k_mesh": [6, 4, 1], "largest_force_eV_per_angstrom": 0.396, "relaxation_settled": false, "thickest_mixed_layer_angstrom": 0.0, "contact_atoms": 26, "contact_atoms_over_3.6_angstrom_from_the_semiconductors": 20, "structure_from_the_learned_potential": {"lattice_angstrom": [[5.035, 0.0, 0.0], [0.0, 7.121, 0.0], [-0.026, -3.504, 33.126]], "species": ["Y", "Ir", "Y", "Ir", "Ir", "Ir", "Ir", "Y", "Y", "N", "N", "N", "N", "N", "N", "N", "N", "C", "C", "C", "C", "C", "C", "C", "C", "C", "C", "C", "C", "C", "C", "C", "C", "C", "C", "C", "C", "C", "C", "C", "C", "C", "C", "C", "C", "C", "C", "C", "C", "C", "C", "C", "C", "C", "C", "C", "C", "C", "C", "C", "C", "C", "C", "C", "C", "C", "C", "C", "C", "C", "C", "C", "C", "C", "C", "C", "C", "C", "C", "C", "C", "C", "C", "C", "C", "C", "C", "C", "C", "C", "C", "C", "C", "C", "C", "C", "C", "C", "C", "C", "C", "C", "C", "C", "C", "C", "C", "C", "C", "C", "C", "C", "C", "C", "C", "C", "C", "C", "C", "C", "C", "N", "N", "N", "N", "N", "N", "N", "N", "Y", "Y", "Ir", "Ir", "Ir", "Ir", "Y", "Ir", "Y", "Ir", "Ir", "Ir", "Ir", "Y", "Y", "Ir", "Ir"], "cartesian_positions_angstrom": [[1.968, 1.616, -13.247], [0.702, 6.109, -13.122], [4.43, 3.543, -13.09], [3.205, 6.158, -12.717], [1.856, 4.15, -11.79], [4.654, 1.001, -11.8], [0.324, 2.826, -10.238], [4.638, 5.572, -10.13], [2.699, 1.636, -9.934], [0.265, 3.502, -8.206], [1.027, 4.563, -8.172], [2.77, 3.493, -8.158], [3.546, 4.529, -8.15], [4.791, 7.035, -8.141], [2.279, 7.05, -8.134], [4.002, 0.949, -8.12], [1.475, 0.944, -8.108], [0.106, 2.674, -6.958], [2.417, 6.238, -6.927], [1.158, 5.33, -6.932], [3.67, 5.33, -6.924], [3.882, 1.773, -6.922], [1.357, 1.773, -6.917], [4.936, 6.243, -6.916], [2.619, 2.692, -6.915], [0.013, 3.557, -5.679], [1.242, 4.451, -5.669], [3.769, 4.457, -5.666], [2.506, 7.121, -5.663], [5.023, 7.128, -5.66], [2.535, 3.569, -5.661], [1.276, 0.898, -5.657], [3.789, 0.898, -5.656], [5.038, 2.666, -4.409], [3.775, 5.345, -4.403], [3.777, 1.786, -4.401], [1.255, 5.342, -4.405], [-0.001, 6.229, -4.407], [2.513, 6.227, -4.406], [1.261, 1.782, -4.401], [2.518, 2.671, -4.406], [0.0, 0.0, -3.147], [3.777, 4.451, -3.147], [0.0, 3.561, -3.147], [3.777, 0.89, -3.147], [2.518, 0.0, -3.147], [1.259, 4.451, -3.147], [2.518, 3.561, -3.147], [1.259, 0.89, -3.147], [1.259, 1.78, -1.888], [0.0, 6.231, -1.888], [1.259, 5.341, -1.888], [0.0, 2.67, -1.888], [3.777, 1.78, -1.888], [2.518, 6.231, -1.888], [3.777, 5.341, -1.888], [2.518, 2.67, -1.888], [2.518, 3.561, -0.629], [1.259, 0.89, -0.629], [2.518, 0.0, -0.629], [1.259, 4.451, -0.629], [0.0, 3.561, -0.629], [3.777, 0.89, -0.629], [0.0, 0.0, -0.629], [3.777, 4.451, -0.629], [3.777, 5.341, 0.629], [2.518, 2.67, 0.629], [3.777, 1.78, 0.629], [2.518, 6.231, 0.629], [1.259, 5.341, 0.629], [0.0, 2.67, 0.629], [1.259, 1.78, 0.629], [0.0, 6.231, 0.629], [0.0, 0.0, 1.888], [3.777, 4.451, 1.888], [0.0, 3.561, 1.888], [3.777, 0.89, 1.888], [2.518, 0.0, 1.888], [1.259, 4.451, 1.888], [2.518, 3.561, 1.888], [1.259, 0.89, 1.888], [1.259, 1.78, 3.147], [0.0, 6.231, 3.147], [1.259, 5.341, 3.147], [0.0, 2.67, 3.147], [3.777, 1.78, 3.147], [2.518, 6.231, 3.147], [3.777, 5.341, 3.147], [2.518, 2.67, 3.147], [-0.007, 3.56, 4.404], [3.772, 4.45, 4.403], [2.514, 3.559, 4.405], [1.252, 4.448, 4.4], [3.773, 0.886, 4.412], [-0.004, -0.0, 4.416], [2.512, 0.003, 4.403], [1.252, 0.889, 4.408], [1.248, 5.341, 5.66], [3.762, 5.346, 5.654], [-0.004, 2.663, 5.656], [2.516, 2.669, 5.666], [2.505, 6.238, 5.662], [3.774, 1.777, 5.666], [5.021, 6.23, 5.678], [1.257, 1.777, 5.669], [3.787, 4.45, 6.895], [1.264, 4.45, 6.905], [5.004, 3.559, 6.9], [2.484, 3.562, 6.913], [2.524, 0.005, 6.93], [3.744, 0.894, 6.938], [1.229, 0.896, 6.946], [0.011, 0.006, 6.958], [4.887, 2.701, 8.156], [1.372, 5.318, 8.15], [3.897, 5.32, 8.152], [2.374, 2.692, 8.171], [2.66, 6.234, 8.169], [3.594, 1.782, 8.188], [1.078, 1.796, 8.195], [0.153, 6.22, 8.225], [1.463, 4.507, 9.348], [3.981, 4.513, 9.352], [2.263, 3.494, 9.375], [4.768, 3.488, 9.38], [2.918, 6.955, 9.431], [3.347, 1.03, 9.449], [0.775, 1.121, 9.466], [0.47, 6.983, 9.514], [2.715, 5.232, 11.17], [4.545, 2.032, 11.361], [0.355, 6.421, 11.522], [4.626, 4.609, 13.065], [1.844, 0.653, 13.058], [3.178, 2.656, 13.997], [4.406, 0.037, 14.364], [0.671, 2.597, 14.392], [1.943, 5.233, 14.495], [1.963, 0.891, 15.806], [4.436, 4.314, 15.822], [0.671, 6.179, 17.195], [3.199, 6.167, 17.193], [1.93, 3.482, 17.191], [4.466, 1.699, 17.201], [4.435, 4.31, 18.57], [1.965, 0.892, 18.59]]}, "structure_relaxed_in_r2scan": {"lattice_angstrom": [[5.035, 0.0, 0.0], [0.0, 7.121, 0.0], [0.056, -3.553, 33.244]], "species": ["Y", "Ir", "Y", "Ir", "Ir", "Ir", "Ir", "Y", "Y", "N", "N", "N", "N", "N", "N", "N", "N", "C", "C", "C", "C", "C", "C", "C", "C", "C", "C", "C", "C", "C", "C", "C", "C", "C", "C", "C", "C", "C", "C", "C", "C", "C", "C", "C", "C", "C", "C", "C", "C", "C", "C", "C", "C", "C", "C", "C", "C", "C", "C", "C", "C", "C", "C", "C", "C", "C", "C", "C", "C", "C", "C", "C", "C", "C", "C", "C", "C", "C", "C", "C", "C", "C", "C", "C", "C", "C", "C", "C", "C", "C", "C", "C", "C", "C", "C", "C", "C", "C", "C", "C", "C", "C", "C", "C", "C", "C", "C", "C", "C", "C", "C", "C", "C", "C", "C", "C", "C", "C", "C", "C", "C", "N", "N", "N", "N", "N", "N", "N", "N", "Y", "Y", "Ir", "Ir", "Ir", "Ir", "Y", "Ir", "Y", "Ir", "Ir", "Ir", "Ir", "Y", "Y", "Ir", "Ir"], "cartesian_positions_angstrom": [[1.883, 1.653, -13.298], [0.623, 6.165, -13.128], [4.338, 3.587, -13.14], [3.128, 6.183, -12.788], [1.78, 4.21, -11.851], [4.542, 1.03, -11.867], [0.264, 2.845, -10.33], [4.528, 5.567, -10.09], [2.663, 1.839, -9.941], [0.274, 3.406, -8.258], [1.164, 4.412, -8.172], [2.654, 3.618, -8.114], [3.537, 4.599, -8.121], [4.772, 6.902, -8.204], [2.472, 7.176, -8.087], [3.818, 0.783, -8.099], [1.555, 1.092, -8.142], [0.082, 2.637, -6.995], [2.442, 6.249, -6.903], [1.184, 5.318, -6.948], [3.677, 5.346, -6.888], [3.848, 1.76, -6.929], [1.364, 1.804, -6.918], [4.944, 6.195, -6.954], [2.598, 2.717, -6.882], [0.004, 3.556, -5.698], [1.249, 4.447, -5.668], [3.76, 4.451, -5.656], [2.498, 7.127, -5.651], [5.032, 7.119, -5.682], [2.538, 3.572, -5.635], [1.273, 0.897, -5.666], [3.79, 0.893, -5.658], [5.037, 2.67, -4.416], [3.774, 5.344, -4.402], [3.783, 1.78, -4.401], [1.258, 5.341, -4.407], [0.001, 6.227, -4.411], [2.514, 6.233, -4.404], [1.256, 1.78, -4.408], [2.518, 2.667, -4.398], [0.0, 0.0, -3.147], [3.777, 4.451, -3.147], [0.0, 3.561, -3.147], [3.777, 0.89, -3.147], [2.518, 0.0, -3.147], [1.259, 4.451, -3.147], [2.518, 3.561, -3.147], [1.259, 0.89, -3.147], [1.259, 1.78, -1.888], [0.0, 6.231, -1.888], [1.259, 5.341, -1.888], [0.0, 2.67, -1.888], [3.777, 1.78, -1.888], [2.518, 6.231, -1.888], [3.777, 5.341, -1.888], [2.518, 2.67, -1.888], [2.518, 3.561, -0.629], [1.259, 0.89, -0.629], [2.518, 0.0, -0.629], [1.259, 4.451, -0.629], [0.0, 3.561, -0.629], [3.777, 0.89, -0.629], [0.0, 0.0, -0.629], [3.777, 4.451, -0.629], [3.777, 5.341, 0.629], [2.518, 2.67, 0.629], [3.777, 1.78, 0.629], [2.518, 6.231, 0.629], [1.259, 5.341, 0.629], [0.0, 2.67, 0.629], [1.259, 1.78, 0.629], [0.0, 6.231, 0.629], [0.0, 0.0, 1.888], [3.777, 4.451, 1.888], [0.0, 3.561, 1.888], [3.777, 0.89, 1.888], [2.518, 0.0, 1.888], [1.259, 4.451, 1.888], [2.518, 3.561, 1.888], [1.259, 0.89, 1.888], [1.259, 1.78, 3.147], [0.0, 6.231, 3.147], [1.259, 5.341, 3.147], [0.0, 2.67, 3.147], [3.777, 1.78, 3.147], [2.518, 6.231, 3.147], [3.777, 5.341, 3.147], [2.518, 2.67, 3.147], [-0.003, 3.562, 4.398], [3.776, 4.458, 4.406], [2.519, 3.564, 4.402], [1.256, 4.452, 4.401], [3.774, 0.891, 4.41], [-0.001, 0.004, 4.412], [2.518, -0.001, 4.413], [1.26, 0.889, 4.412], [1.253, 5.338, 5.659], [3.776, 5.353, 5.659], [-0.005, 2.669, 5.658], [2.516, 2.672, 5.659], [2.51, 6.231, 5.67], [3.772, 1.78, 5.668], [5.037, 6.236, 5.676], [1.257, 1.785, 5.67], [3.795, 4.456, 6.887], [1.265, 4.447, 6.901], [5.003, 3.567, 6.893], [2.497, 3.569, 6.901], [2.531, 0.004, 6.936], [3.751, 0.893, 6.944], [1.229, 0.897, 6.952], [0.016, 0.004, 6.967], [4.898, 2.698, 8.151], [1.37, 5.314, 8.15], [3.899, 5.32, 8.144], [2.388, 2.695, 8.159], [2.658, 6.216, 8.171], [3.604, 1.78, 8.196], [1.093, 1.808, 8.211], [0.159, 6.228, 8.24], [1.458, 4.483, 9.357], [3.949, 4.483, 9.336], [2.32, 3.513, 9.386], [4.796, 3.506, 9.379], [2.93, 6.906, 9.426], [3.307, 1.034, 9.45], [0.793, 1.158, 9.487], [0.552, 6.974, 9.54], [2.724, 5.329, 11.177], [4.51, 1.98, 11.315], [0.351, 6.424, 11.628], [4.593, 4.592, 13.124], [1.849, 0.663, 13.116], [3.182, 2.632, 14.075], [4.395, 0.032, 14.401], [0.673, 2.611, 14.392], [1.937, 5.223, 14.561], [1.93, 0.875, 15.868], [4.429, 4.282, 15.891], [0.668, 6.15, 17.255], [3.195, 6.156, 17.269], [1.921, 3.465, 17.247], [4.452, 1.659, 17.251], [4.431, 4.272, 18.617], [1.928, 0.881, 18.644]]}}, {"contact_face": "(100)", "contact_strains_percent": [0.2, -5.5], "area_angstrom2": 53.8, "formula": "C192Ir28N24Y16", "electron_barrier_eV": 2.77, "hole_barrier_eV": 2.52, "interface_energy_J_per_m2": 6.51, "k_mesh": [6, 4, 1], "largest_force_eV_per_angstrom": 0.291, "relaxation_settled": false, "thickest_mixed_layer_angstrom": 0.0, "contact_atoms": 44, "contact_atoms_over_3.6_angstrom_from_the_semiconductors": 40, "structure_from_the_learned_potential": {"lattice_angstrom": [[5.035, 0.0, 0.0], [0.0, 10.682, 0.0], [-1.557, -5.205, 39.697]], "species": ["Ir", "Ir", "Ir", "Ir", "Y", "Y", "Ir", "Ir", "Ir", "Ir", "Y", "Y", "N", "N", "N", "N", "N", "N", "N", "N", "N", "N", "N", "N", "C", "C", "C", "C", "C", "C", "C", "C", "C", "C", "C", "C", "C", "C", "C", "C", "C", "C", "C", "C", "C", "C", "C", "C", "C", "C", "C", "C", "C", "C", "C", "C", "C", "C", "C", "C", "C", "C", "C", "C", "C", "C", "C", "C", "C", "C", "C", "C", "C", "C", "C", "C", "C", "C", "C", "C", "C", "C", "C", "C", "C", "C", "C", "C", "C", "C", "C", "C", "C", "C", "C", "C", "C", "C", "C", "C", "C", "C", "C", "C", "C", "C", "C", "C", "C", "C", "C", "C", "C", "C", "C", "C", "C", "C", "C", "C", "C", "C", "C", "C", "C", "C", "C", "C", "C", "C", "C", "C", "C", "C", "C", "C", "C", "C", "C", "C", "C", "C", "C", "C", "C", "C", "C", "C", "C", "C", "C", "C", "C", "C", "C", "C", "C", "C", "C", "C", "C", "C", "C", "C", "C", "C", "C", "C", "C", "C", "C", "C", "C", "C", "C", "C", "C", "C", "C", "C", "C", "C", "C", "C", "C", "C", "C", "C", "C", "C", "C", "C", "C", "C", "C", "C", "C", "C", "C", "C", "C", "C", "C", "C", "C", "C", "C", "C", "C", "C", "C", "C", "C", "C", "C", "C", "N", "N", "N", "N", "N", "N", "N", "N", "N", "N", "N", "N", "Y", "Y", "Ir", "Ir", "Ir", "Ir", "Y", "Y", "Ir", "Ir", "Ir", "Ir", "Y", "Y", "Ir", "Ir", "Ir", "Ir", "Y", "Y", "Ir", "Ir", "Ir", "Ir", "Y", "Y", "Ir", "Ir", "Ir", "Ir", "Y", "Y"], "cartesian_positions_angstrom": [[4.505, 8.375, -15.929], [2.059, 3.031, -15.908], [1.952, 8.388, -15.872], [4.608, 3.035, -15.882], [0.768, 5.695, -15.018], [0.768, 0.364, -14.989], [3.228, 6.964, -14.131], [3.253, 9.778, -14.112], [3.338, 4.448, -14.108], [3.33, 1.628, -14.105], [1.287, 3.1, -12.622], [0.299, 8.281, -12.641], [2.322, 7.111, -10.676], [3.54, 4.47, -10.676], [0.996, 4.486, -10.668], [2.688, 3.485, -10.662], [4.795, 7.08, -10.665], [3.812, 0.91, -10.65], [2.559, 10.679, -10.651], [0.041, 10.677, -10.648], [3.946, 8.066, -10.652], [1.302, 0.914, -10.646], [1.478, 8.098, -10.643], [0.134, 3.506, -10.622], [1.157, 5.341, -9.482], [2.423, 6.241, -9.479], [4.933, 6.234, -9.473], [3.673, 5.321, -9.468], [2.563, 2.662, -9.439], [3.827, 8.918, -9.448], [3.818, 1.764, -9.436], [0.05, 9.813, -9.437], [2.568, 9.825, -9.436], [0.04, 2.661, -9.433], [1.321, 8.921, -9.438], [1.304, 1.772, -9.432], [5.008, 7.125, -8.199], [1.23, 4.453, -8.201], [2.488, 7.118, -8.2], [2.51, 3.555, -8.187], [3.767, 8.019, -8.193], [3.744, 4.455, -8.19], [1.256, 8.023, -8.189], [5.023, 3.557, -8.186], [3.803, 0.9, -8.17], [0.031, 10.688, -8.171], [1.29, 0.902, -8.168], [2.548, 0.004, -8.17], [1.248, 5.342, -6.937], [3.773, 8.901, -6.921], [2.508, 6.232, -6.934], [5.026, 6.236, -6.931], [3.767, 5.343, -6.928], [2.517, 2.679, -6.915], [3.783, 1.787, -6.913], [1.255, 8.899, -6.917], [1.267, 1.788, -6.91], [0.006, 9.79, -6.919], [5.034, 2.677, -6.92], [2.521, 9.79, -6.92], [3.774, 8.013, -5.664], [1.251, 4.458, -5.668], [2.514, 7.124, -5.673], [5.029, 7.125, -5.668], [2.513, 3.571, -5.662], [1.256, 8.01, -5.664], [3.772, 4.455, -5.667], [0.001, 0.0, -5.663], [3.777, 0.891, -5.662], [1.259, 0.892, -5.662], [5.033, 3.565, -5.666], [2.518, -0.001, -5.664], [2.514, 6.236, -4.412], [1.255, 5.346, -4.407], [-0.006, 6.232, -4.412], [2.514, 2.672, -4.408], [-0.001, 9.788, -4.409], [-0.002, 2.673, -4.407], [3.77, 5.343, -4.407], [3.773, 8.904, -4.404], [1.256, 8.9, -4.404], [1.256, 1.781, -4.406], [2.514, 9.79, -4.407], [3.775, 1.783, -4.406], [0.0, 7.121, -3.147], [3.777, 4.451, -3.147], [0.0, 0.0, -3.147], [3.777, 8.011, -3.147], [0.0, 3.561, -3.147], [3.777, 0.89, -3.147], [2.518, 7.121, -3.147], [1.259, 4.451, -3.147], [2.518, 0.0, -3.147], [1.259, 8.011, -3.147], [2.518, 3.561, -3.147], [1.259, 0.89, -3.147], [1.259, 8.902, -1.888], [0.0, 6.231, -1.888], [1.259, 1.78, -1.888], [0.0, 9.792, -1.888], [1.259, 5.341, -1.888], [0.0, 2.67, -1.888], [3.777, 8.902, -1.888], [2.518, 6.231, -1.888], [3.777, 1.78, -1.888], [2.518, 9.792, -1.888], [3.777, 5.341, -1.888], [2.518, 2.67, -1.888], [2.518, 0.0, -0.629], [1.259, 8.011, -0.629], [2.518, 3.561, -0.629], [1.259, 0.89, -0.629], [2.518, 7.121, -0.629], [1.259, 4.451, -0.629], [0.0, 0.0, -0.629], [3.777, 8.011, -0.629], [0.0, 3.561, -0.629], [3.777, 0.89, -0.629], [0.0, 7.121, -0.629], [3.777, 4.451, -0.629], [3.777, 1.78, 0.629], [2.518, 9.792, 0.629], [3.777, 5.341, 0.629], [2.518, 2.67, 0.629], [3.777, 8.902, 0.629], [2.518, 6.231, 0.629], [1.259, 1.78, 0.629], [0.0, 9.792, 0.629], [1.259, 5.341, 0.629], [0.0, 2.67, 0.629], [1.259, 8.902, 0.629], [0.0, 6.231, 0.629], [0.0, 3.561, 1.888], [3.777, 0.89, 1.888], [0.0, 7.121, 1.888], [3.777, 4.451, 1.888], [0.0, 0.0, 1.888], [3.777, 8.011, 1.888], [2.518, 3.561, 1.888], [1.259, 0.89, 1.888], [2.518, 7.121, 1.888], [1.259, 4.451, 1.888], [2.518, 0.0, 1.888], [1.259, 8.011, 1.888], [1.259, 5.341, 3.147], [0.0, 2.67, 3.147], [1.259, 8.902, 3.147], [0.0, 6.231, 3.147], [1.259, 1.78, 3.147], [0.0, 9.792, 3.147], [3.777, 5.341, 3.147], [2.518, 2.67, 3.147], [3.777, 8.902, 3.147], [2.518, 6.231, 3.147], [3.777, 1.78, 3.147], [2.518, 9.792, 3.147], [3.775, 4.452, 4.408], [2.518, 7.123, 4.404], [1.265, 8.016, 4.407], [3.776, 8.014, 4.408], [1.26, 0.887, 4.411], [2.519, 3.562, 4.404], [2.521, 0.001, 4.411], [1.261, 4.453, 4.406], [0.004, 7.128, 4.405], [0.002, 0.0, 4.411], [5.037, 3.564, 4.408], [3.78, 0.889, 4.409], [1.261, 8.905, 5.666], [2.52, 6.234, 5.657], [5.036, 6.233, 5.659], [2.516, 2.669, 5.661], [3.777, 5.345, 5.661], [1.262, 5.344, 5.665], [1.265, 1.777, 5.667], [2.522, 9.792, 5.672], [0.006, 9.792, 5.669], [0.008, 2.668, 5.664], [3.781, 8.904, 5.669], [3.782, 1.785, 5.664], [1.259, 8.012, 6.917], [2.522, 3.562, 6.911], [1.254, 4.45, 6.918], [3.774, 4.45, 6.911], [5.03, 7.12, 6.913], [5.041, 3.561, 6.916], [2.513, 7.123, 6.914], [3.782, 8.013, 6.923], [3.791, 0.892, 6.925], [1.271, 0.894, 6.931], [0.015, 10.682, 6.927], [2.528, 10.683, 6.936], [3.749, 5.343, 8.166], [1.228, 5.341, 8.172], [5.006, 6.237, 8.169], [2.486, 6.235, 8.17], [2.529, 2.678, 8.174], [1.266, 8.898, 8.182], [0.011, 2.681, 8.183], [3.811, 1.781, 8.19], [0.031, 9.796, 8.192], [2.548, 9.794, 8.202], [3.784, 8.898, 8.193], [1.288, 1.78, 8.198], [2.486, 3.569, 9.426], [1.201, 8.003, 9.431], [1.22, 4.457, 9.426], [4.99, 3.574, 9.437], [3.736, 4.473, 9.432], [2.465, 7.103, 9.439], [4.988, 7.099, 9.437], [3.724, 8.002, 9.45], [3.886, 0.922, 9.473], [0.099, 10.674, 9.473], [1.365, 0.895, 9.48], [2.625, 10.685, 9.475], [2.378, 2.726, 10.616], [1.219, 5.322, 10.638], [1.042, 8.82, 10.639], [3.735, 5.327, 10.647], [4.993, 6.234, 10.644], [2.477, 6.25, 10.658], [3.605, 8.856, 10.653], [4.853, 2.759, 10.662], [1.515, 1.746, 10.667], [2.755, 9.839, 10.664], [4.001, 1.774, 10.687], [0.201, 9.81, 10.672], [1.213, 3.105, 12.625], [2.226, 8.616, 12.638], [4.201, 1.769, 14.118], [4.29, 7.122, 14.118], [4.215, 4.587, 14.123], [4.312, 9.93, 14.146], [1.736, 5.846, 14.993], [1.739, 0.511, 15.03], [0.548, 8.503, 15.894], [2.938, 3.178, 15.897], [0.452, 3.168, 15.918], [3.031, 8.513, 15.934], [4.256, 0.502, 16.987], [4.255, 5.843, 16.975], [1.755, 9.849, 17.896], [1.715, 4.511, 17.892], [1.754, 7.177, 17.901], [1.717, 1.839, 17.898], [4.278, 8.51, 18.85], [4.228, 3.174, 18.846], [2.994, 5.839, 19.853], [2.994, 0.5, 19.854], [0.475, 5.845, 19.856], [0.476, 0.501, 19.856], [1.76, 8.51, 20.862], [1.708, 3.173, 20.857], [4.271, 7.174, 21.818], [4.234, 1.836, 21.814], [4.228, 4.507, 21.811], [4.268, 9.846, 21.818], [1.729, 5.84, 22.733], [1.729, 0.501, 22.725]]}, "structure_relaxed_in_r2scan": {"lattice_angstrom": [[5.035, 0.0, 0.0], [0.0, 10.682, 0.0], [-1.593, -4.938, 39.853]], "species": ["Ir", "Ir", "Ir", "Ir", "Y", "Y", "Ir", "Ir", "Ir", "Ir", "Y", "Y", "N", "N", "N", "N", "N", "N", "N", "N", "N", "N", "N", "N", "C", "C", "C", "C", "C", "C", "C", "C", "C", "C", "C", "C", "C", "C", "C", "C", "C", "C", "C", "C", "C", "C", "C", "C", "C", "C", "C", "C", "C", "C", "C", "C", "C", "C", "C", "C", "C", "C", "C", "C", "C", "C", "C", "C", "C", "C", "C", "C", "C", "C", "C", "C", "C", "C", "C", "C", "C", "C", "C", "C", "C", "C", "C", "C", "C", "C", "C", "C", "C", "C", "C", "C", "C", "C", "C", "C", "C", "C", "C", "C", "C", "C", "C", "C", "C", "C", "C", "C", "C", "C", "C", "C", "C", "C", "C", "C", "C", "C", "C", "C", "C", "C", "C", "C", "C", "C", "C", "C", "C", "C", "C", "C", "C", "C", "C", "C", "C", "C", "C", "C", "C", "C", "C", "C", "C", "C", "C", "C", "C", "C", "C", "C", "C", "C", "C", "C", "C", "C", "C", "C", "C", "C", "C", "C", "C", "C", "C", "C", "C", "C", "C", "C", "C", "C", "C", "C", "C", "C", "C", "C", "C", "C", "C", "C", "C", "C", "C", "C", "C", "C", "C", "C", "C", "C", "C", "C", "C", "C", "C", "C", "C", "C", "C", "C", "C", "C", "C", "C", "C", "C", "C", "C", "N", "N", "N", "N", "N", "N", "N", "N", "N", "N", "N", "N", "Y", "Y", "Ir", "Ir", "Ir", "Ir", "Y", "Y", "Ir", "Ir", "Ir", "Ir", "Y", "Y", "Ir", "Ir", "Ir", "Ir", "Y", "Y", "Ir", "Ir", "Ir", "Ir", "Y", "Y", "Ir", "Ir", "Ir", "Ir", "Y", "Y"], "cartesian_positions_angstrom": [[4.533, 8.222, -16.052], [2.094, 2.872, -16.046], [2.0, 8.229, -16.002], [4.63, 2.856, -15.992], [0.793, 5.541, -15.128], [0.802, 0.187, -14.963], [3.248, 6.816, -14.222], [3.32, 9.589, -14.179], [3.355, 4.28, -14.216], [3.327, 1.476, -14.184], [1.409, 3.087, -12.561], [0.357, 7.951, -12.522], [2.448, 7.26, -10.689], [3.645, 4.356, -10.655], [0.984, 4.539, -10.727], [2.743, 3.385, -10.66], [4.717, 6.89, -10.718], [3.825, 0.902, -10.617], [2.588, 10.711, -10.628], [0.028, 10.666, -10.669], [3.802, 7.915, -10.661], [1.304, 0.94, -10.667], [1.534, 8.282, -10.694], [0.049, 3.581, -10.636], [1.161, 5.353, -9.518], [2.435, 6.246, -9.506], [4.917, 6.196, -9.49], [3.682, 5.283, -9.45], [2.578, 2.641, -9.432], [3.818, 8.891, -9.466], [3.827, 1.75, -9.4], [0.046, 9.8, -9.454], [2.576, 9.849, -9.409], [0.034, 2.678, -9.435], [1.34, 8.96, -9.467], [1.298, 1.778, -9.436], [5.007, 7.119, -8.218], [1.236, 4.454, -8.211], [2.491, 7.118, -8.211], [2.506, 3.547, -8.176], [3.773, 8.014, -8.194], [3.738, 4.436, -8.176], [1.254, 8.02, -8.212], [5.029, 3.557, -8.178], [3.824, 0.891, -8.14], [0.034, 10.673, -8.166], [1.286, 0.896, -8.167], [2.564, 0.021, -8.152], [1.249, 5.344, -6.945], [3.779, 8.9, -6.924], [2.506, 6.234, -6.938], [5.024, 6.23, -6.945], [3.761, 5.34, -6.93], [2.516, 2.668, -6.913], [3.792, 1.786, -6.902], [1.263, 8.897, -6.931], [1.267, 1.781, -6.909], [0.012, 9.784, -6.918], [5.041, 2.676, -6.911], [2.529, 9.792, -6.916], [3.776, 8.008, -5.669], [1.257, 4.455, -5.672], [2.514, 7.121, -5.672], [5.033, 7.119, -5.676], [2.516, 3.562, -5.662], [1.258, 8.009, -5.671], [3.772, 4.454, -5.665], [0.004, -0.003, -5.658], [3.781, 0.89, -5.653], [1.264, 0.886, -5.656], [5.037, 3.566, -5.662], [2.523, -0.004, -5.656], [2.516, 6.231, -4.409], [1.257, 5.343, -4.41], [-0.002, 6.232, -4.41], [2.518, 2.67, -4.402], [0.002, 9.788, -4.404], [0.001, 2.674, -4.403], [3.775, 5.341, -4.407], [3.777, 8.9, -4.406], [1.26, 8.898, -4.408], [1.259, 1.781, -4.403], [2.518, 9.789, -4.402], [3.78, 1.781, -4.4], [0.0, 7.121, -3.147], [3.777, 4.451, -3.147], [0.0, 0.0, -3.147], [3.777, 8.011, -3.147], [0.0, 3.561, -3.147], [3.777, 0.89, -3.147], [2.518, 7.121, -3.147], [1.259, 4.451, -3.147], [2.518, 0.0, -3.147], [1.259, 8.011, -3.147], [2.518, 3.561, -3.147], [1.259, 0.89, -3.147], [1.259, 8.902, -1.888], [0.0, 6.231, -1.888], [1.259, 1.78, -1.888], [0.0, 9.792, -1.888], [1.259, 5.341, -1.888], [0.0, 2.67, -1.888], [3.777, 8.902, -1.888], [2.518, 6.231, -1.888], [3.777, 1.78, -1.888], [2.518, 9.792, -1.888], [3.777, 5.341, -1.888], [2.518, 2.67, -1.888], [2.518, 0.0, -0.629], [1.259, 8.011, -0.629], [2.518, 3.561, -0.629], [1.259, 0.89, -0.629], [2.518, 7.121, -0.629], [1.259, 4.451, -0.629], [0.0, 0.0, -0.629], [3.777, 8.011, -0.629], [0.0, 3.561, -0.629], [3.777, 0.89, -0.629], [0.0, 7.121, -0.629], [3.777, 4.451, -0.629], [3.777, 1.78, 0.629], [2.518, 9.792, 0.629], [3.777, 5.341, 0.629], [2.518, 2.67, 0.629], [3.777, 8.902, 0.629], [2.518, 6.231, 0.629], [1.259, 1.78, 0.629], [0.0, 9.792, 0.629], [1.259, 5.341, 0.629], [0.0, 2.67, 0.629], [1.259, 8.902, 0.629], [0.0, 6.231, 0.629], [0.0, 3.561, 1.888], [3.777, 0.89, 1.888], [0.0, 7.121, 1.888], [3.777, 4.451, 1.888], [0.0, 0.0, 1.888], [3.777, 8.011, 1.888], [2.518, 3.561, 1.888], [1.259, 0.89, 1.888], [2.518, 7.121, 1.888], [1.259, 4.451, 1.888], [2.518, 0.0, 1.888], [1.259, 8.011, 1.888], [1.259, 5.341, 3.147], [0.0, 2.67, 3.147], [1.259, 8.902, 3.147], [0.0, 6.231, 3.147], [1.259, 1.78, 3.147], [0.0, 9.792, 3.147], [3.777, 5.341, 3.147], [2.518, 2.67, 3.147], [3.777, 8.902, 3.147], [2.518, 6.231, 3.147], [3.777, 1.78, 3.147], [2.518, 9.792, 3.147], [3.774, 4.45, 4.401], [2.516, 7.124, 4.404], [1.259, 8.014, 4.407], [3.776, 8.015, 4.406], [1.26, 0.889, 4.41], [2.517, 3.558, 4.403], [2.52, 0.0, 4.409], [1.259, 4.451, 4.404], [-0.001, 7.125, 4.401], [0.002, -0.0, 4.408], [5.036, 3.561, 4.402], [3.779, 0.89, 4.407], [1.259, 8.906, 5.67], [2.513, 6.236, 5.66], [5.032, 6.234, 5.655], [2.519, 2.665, 5.661], [3.771, 5.343, 5.653], [1.256, 5.344, 5.659], [1.262, 1.778, 5.67], [2.522, 9.794, 5.675], [0.004, 9.795, 5.672], [0.003, 2.671, 5.663], [3.778, 8.905, 5.67], [3.783, 1.778, 5.665], [1.255, 8.018, 6.929], [2.515, 3.554, 6.911], [1.255, 4.451, 6.913], [3.763, 4.446, 6.902], [5.025, 7.122, 6.914], [5.039, 3.565, 6.915], [2.507, 7.132, 6.919], [3.776, 8.016, 6.926], [3.794, 0.892, 6.93], [1.271, 0.889, 6.942], [0.014, 10.682, 6.938], [2.531, 10.684, 6.944], [3.734, 5.339, 8.142], [1.232, 5.34, 8.168], [4.991, 6.215, 8.152], [2.488, 6.238, 8.165], [2.526, 2.671, 8.177], [1.264, 8.895, 8.209], [0.014, 2.687, 8.18], [3.819, 1.795, 8.178], [0.027, 9.797, 8.208], [2.548, 9.793, 8.217], [3.783, 8.898, 8.196], [1.281, 1.776, 8.21], [2.486, 3.552, 9.432], [1.182, 7.957, 9.465], [1.226, 4.458, 9.438], [4.98, 3.594, 9.437], [3.727, 4.482, 9.405], [2.472, 7.111, 9.452], [4.984, 7.063, 9.414], [3.738, 8.016, 9.462], [3.874, 0.947, 9.452], [0.086, 10.668, 9.503], [1.362, 0.875, 9.515], [2.641, 10.711, 9.493], [2.467, 2.654, 10.634], [1.215, 5.3, 10.667], [0.985, 8.64, 10.69], [3.744, 5.33, 10.624], [4.973, 6.213, 10.64], [2.499, 6.243, 10.664], [3.763, 8.985, 10.656], [4.813, 2.842, 10.663], [1.538, 1.695, 10.717], [2.844, 10.003, 10.719], [3.916, 1.87, 10.66], [0.076, 9.663, 10.684], [1.13, 3.11, 12.578], [2.204, 8.88, 12.532], [4.19, 1.884, 14.193], [4.235, 7.25, 14.167], [4.216, 4.686, 14.17], [4.304, 10.03, 14.21], [1.713, 5.976, 14.962], [1.72, 0.621, 15.112], [0.517, 8.611, 15.988], [2.916, 3.302, 15.975], [0.414, 3.281, 16.03], [3.019, 8.619, 16.038], [4.237, 0.61, 17.053], [4.236, 5.949, 16.992], [1.729, 9.959, 17.965], [1.698, 4.628, 17.953], [1.736, 7.271, 17.953], [1.71, 1.946, 17.965], [4.264, 8.606, 18.924], [4.209, 3.294, 18.925], [2.979, 5.946, 19.918], [2.979, 0.609, 19.919], [0.461, 5.95, 19.92], [0.462, 0.609, 19.92], [1.748, 8.601, 20.917], [1.694, 3.292, 20.919], [4.258, 7.268, 21.885], [4.229, 1.938, 21.88], [4.222, 4.629, 21.886], [4.246, 9.952, 21.871], [1.721, 5.948, 22.854], [1.719, 0.605, 22.786]]}}], "notes_on_the_results": {"notes": ["the relaxation of cells 2 and 3 stopped before it had settled, so those values aren't a fully relaxed interface's", "the search could add or remove atoms at the chemical potentials given, as if from a reservoir, and the interface energy includes what that gained; had the two crystals been their only source, with pure elements left over, the same cells would give 6.52 J/m², or less if those elements reacted in turn"]}, "run_times": ["structure search with the learned potential PET-MAD, 3 runs (146 to 260 atoms): 993 to 1,529 s each on 16 vCPUs (AMD EPYC).", "r²SCAN relaxation in our DFT code, 3 runs (146 to 260 atoms): 479 to 1,717 s each on 16 vCPUs (AMD EPYC, Intel Xeon).", "r²SCAN single point in our DFT code, 3 runs (146 to 260 atoms): 382 to 1,572 s each on 16 vCPUs (AMD EPYC)."]}